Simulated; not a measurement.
{"formula": "Ba4OF6", "space_group": "P4_2/nmc", "property": "effective masses", "method": {"name": "r²SCAN without spin–orbit coupling or phonons, as the bare bands' conductivity masses, averaged over each edge's carriers at 300 K", "program": "The DFT code and BoltzTraP2 26.3.1", "known_error": "We have no test on bands as narrow as its holes', whose masses depend strongly on the functional, and whose real carriers often hop as small polarons, while in our tests the electrons' masses of 12 semiconductors were 8% off HSE06's."}, "notes": ["A carrier's mass is the harmonic mean over directions.", "The distance to the next band is the least at one k-point, among the states within 0.1 eV of the edge.", "Values are capped at 50 mₑ. A heavier mass is only rough, and the interpolation's noise can make it far too light.", "Coordinates of k are in the reciprocal axes of the conventional cell.", "The remaining notes are on the crystal's structure and ground state.", "The gap of a halide in r²SCAN is typically 25 to 35% too narrow, by our tests."], "caution": "The crystal's structure or ground state is in some doubt; see the notes after the results.", "values": {"electron_mass_mₑ": 0.6, "electron_masses_by_direction_mₑ": {"in the ab plane": 0.62, "along c": 0.56}, "electron_density_of_states_mass_mₑ": 0.59, "effective_density_of_conduction_states_at_300_K_per_cm3": 1.1e+19, "conduction_bottom_at": "Γ", "distance_to_the_next_conduction_band_eV": 0.65, "hole_mass_mₑ": 37, "hole_masses_by_direction_mₑ": {"in the ab plane": 28, "along c": "over 50"}, "hole_density_of_states_mass_mₑ": 34, "effective_density_of_valence_states_at_300_K_per_cm3": 5e+21, "valence_top_at": "near k = (0, 0, 0.22)", "distance_to_the_next_valence_band_eV": 0.0}, "structure": {"origin_choice": 2, "cell": {"a": 8.701, "c": 6.255}, "sites": [["Ba", "8g", 0.25, 0.0037, 0.0441], ["O", "2a", 0.75, 0.25, 0.75], ["F", "4d", 0.25, 0.25, 0.2851], ["F", "8f", 0.5276, 0.4724, 0.25]], "relaxed_in": "r²SCAN", "starting_structure": "a calculated one from the Materials Project"}, "ground_state": {"method": "r²SCAN", "program": "dft", "energy_above_hull_meV_per_atom": 25, "magnetic_order": "none"}, "notes_on_the_results": {"notes": ["The valence band comes within 0.02 eV of its top at Γ too.", "Holes, whose edge lies at a point near k = (0, 0, 0.22): 28.4 mₑ in the ab plane and 100 along c, with a harmonic mean of 37.3. Their band comes within 0.02 eV of that edge at Γ, where the gap counts as direct. Their density-of-states mass, with all bands and valleys, is 33.9 mₑ. Two bands meet at the edge.", "The interpolation failed our checks on a uniform k-mesh of 175 points, so these masses are from one of 300, with any finer points near the band edges.", "The remaining notes are on the crystal's structure and ground state.", "Learned potentials relaxed some other structures of this formula and put them higher, and DFT didn't calculate them, so one may still be lower."]}, "run_times": {"this_property": ["r²SCAN single point with band energies, 10 runs (22 atoms, 24 k-points): from 8 s (bands at 24 k-points) to 39 s (bands at 320 k-points) on 16 vCPUs (AMD EPYC), summing to 3.9 min.", "r²SCAN single point with band energies, 2 runs (22 atoms, 24 k-points, bands at 1 k-point): 21 to 22 s each on 4 vCPUs (AMD EPYC).", "BoltzTraP2, band interpolation and Boltzmann transport, 2 runs (22 atoms, 7 bands): 3 s (116 irreducible k-points) and 4 s (315 irreducible k-points) on 4 vCPUs (Intel Xeon).", "Together these used 66 vCPU-minutes."]}}